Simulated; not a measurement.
{"formula": "Mg2IrPt9", "space_group": "P4/mmm", "property": "Mössbauer parameters", "of": {"nucleus": "193Ir"}, "method": {"name": "r²SCAN", "program": "dft", "known_error": "These runs use the DFT code's usual PAW data, as the ground state did."}, "notes": ["The hyperfine field rests on the calculated magnetic order, leaves out its orbital and dipolar parts, which can be as large, and isn't given as a value. It has hardly been tested at this nucleus, and may be several times off.", "Spin–orbit coupling is left out, which can move the gradients at and beside Ir and Pt. In our tests it moved some heavy elements' by next to nothing, and Bi's in Bi₂Se₃ by over half.", "The gradients are those of the magnetic state, whose order, uneven filling of the orbitals or slight distortion can give a site a gradient or an asymmetry that the structure's symmetry forbids.", "The remaining notes are on the crystal's structure and ground state.", "The magnetic orders were compared without spin–orbit coupling, which is strong on Ir, and can change which is lowest.", "r²SCAN can give a metal moments that are too large, or that the real one lacks, and can choose the wrong order."], "caution": "Some of these results are doubtful; see the notes after them.", "values": {"sites": {"Ir": {"isomer_shift_mm_per_s": -0.81, "quadrupole_splitting_mm_per_s": -0.09, "contact_hyperfine_field_T": null}}}, "structure": {"cell": {"a": 3.916, "c": 11.835}, "sites": [["Mg", "2g", 0, 0, 0.3358], ["Ir", "1a", 0, 0, 0], ["Pt", "1c", 0.5, 0.5, 0], ["Pt", "2e", 0, 0.5, 0.5], ["Pt", "2h", 0.5, 0.5, 0.334], ["Pt", "4i", 0, 0.5, 0.166]], "relaxed_in": "r²SCAN", "starting_structure": "a calculated one from the Alexandria database"}, "ground_state": {"method": "r²SCAN", "program": "dft", "energy_above_hull_meV_per_atom": 46, "magnetic_order": "ferromagnetic", "kind_of_order_is_decided_in_this_method": false}, "notes_on_the_results": {"notes": ["The parameters are for atoms at rest. Velocities are for the γ ray of 73 keV. The splitting has the sign of eQVzz, for the ground level's tabulated quadrupole moment Q of +751 mb (Stone, IAEA, INDC(NDS)-0833, 2021).", "At Ir, a coarser mesh of k-points changes the quadrupole splitting by 0.07 mm/s.", "So its gradient, in 10²¹ V/m², isn't given as a value: Vzz = −0.59 along c and η = 0.", "At Ir the calculation gives a contact hyperfine field of −27.3 T, counted as positive along the crystal's net spin moment.", "By Löwdin's projections in the DFT code, Ir's d orbitals hold 7.92 electrons, and dxy + dx²−y² − (dxz + dyz)/2 − dz² is −0.01, with z along the axis of Vzz. These counts move charge from anions to cations, so they compare only between sites with like neighbours, and to about 0.03 electron. A positive imbalance makes Vzz more positive, but uneven p orbitals, which aren't counted, often outweigh it.", "The isomer shift is against Ir metal, from the density at the nucleus by a straight line that is fitted to the measured shifts of 7 sites. So few sites make the known error itself unsure, and five of them are complex ions, which we calculated in salts of our own choice.", "The remaining notes are on the crystal's structure and ground state.", "The magnetic order is undecided, since the lowest states are too close to rank with confidence."]}, "run_times": {"this_property": ["r²SCAN single point with electric field gradients (12 atoms, 1,014 k-points, spin-polarised): 63 s on 16 vCPUs (Intel Xeon).", "r²SCAN single point with electric field gradients on a coarser k-mesh as a check (12 atoms, 486 k-points, spin-polarised): 58 s on 4 vCPUs (Intel Xeon).", "r²SCAN single point (12 atoms, 648 k-points, spin-polarised): 44 s on 16 vCPUs (Intel Xeon).", "Together these used 32 vCPU-minutes."]}}